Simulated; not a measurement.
{"formula": "Mo5SiB2", "space_group": "I4/mcm", "property": "plasma frequency and Fermi velocity", "method": {"name": "r²SCAN", "program": "The DFT code and BoltzTraP2 26.3.1", "known_error": "In our tests on 28 metals, its plasma frequencies missed the measured ones by 13% in the median and were mostly too high, most of all in the magnets Fe and FeSn, at 1.7 and 2.6 times the measured."}, "notes": ["BoltzTraP2 interpolated the bands from 1590 irreducible k-points. The sums over the Fermi surface are at 300 K, without spin–orbit coupling. The plasma frequency is Drude's, unscreened. All electrons are taken to have one mean free path λ, which isn't calculated. Correlations that make electrons heavier are left out."], "structure": {"cell": {"a": 6.021, "c": 11.098}, "sites": [["Mo", "4c", 0, 0, 0], ["Mo", "16l", 0.1653, 0.6653, 0.1389], ["Si", "4a", 0, 0, 0.25], ["B", "8h", 0.3804, 0.8804, 0]], "relaxed_in": "r²SCAN", "starting_structure": "a measured one from the Crystallography Open Database"}, "values": {"plasma_frequency_eV": 4.67, "rms_fermi_velocity_1e5_m_per_s": 4.33, "resistivity_times_mean_free_path_1e-16_ohm_m2": 10.4, "lowest_plasma_frequency_eV": 4.51, "highest_plasma_frequency_eV": 4.96, "resistivity_times_mean_free_path_along_best_axis_1e-16_ohm_m2": 8.91, "resistivity_times_mean_free_path_along_worst_axis_1e-16_ohm_m2": 11.4}, "ground_state": {"method": "r²SCAN", "program": "dft", "energy_above_hull_meV_per_atom": 3, "magnetic_order": "none"}, "notes_on_the_results": {"notes": ["The plasma frequency is 4.51 eV in the ab plane and 4.96 along c, with a root mean square of 4.67.", "The resistivity times λ is 11.4 × 10⁻¹⁶ Ω m² in the ab plane and 8.91 along c, with a harmonic mean of 10.4."]}, "run_times": {"this_property": ["r²SCAN single point with band energies, 10 runs (16 atoms, 245 k-points): from 5 s (bands at 50 k-points) to 38 s (bands at 795 k-points) on 16 vCPUs (AMD EPYC), summing to 3.7 min.", "BoltzTraP2, band interpolation and Boltzmann transport, 5 runs (16 atoms): from 6 s (10 bands, 50 irreducible k-points) to 26 s (11 bands, 1,590 irreducible k-points) on 4 vCPUs (AMD EPYC), summing to 57 s.", "Together these used 63 vCPU-minutes."]}}